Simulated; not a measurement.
{"formula": "KNa2BO3", "space_group": "Pmmn", "property": "large polarons", "method": {"name": "r²SCAN, by Fröhlich's model and Feynman's solution of it, from the band masses, the Born charges and the vibrations at Γ", "program": "dft", "known_error": "In our tests on six simple semiconductors and halides, the electrons' coupling lay within 20% of the value that follows from measurements in five (listed by Devreese, arXiv:cond-mat/0004497) and was half of it in CuCl (whose measured phonon we took from memory), and holes, edges of d or f bands and compounds of Pb, Bi or Po weren't tested."}, "notes": ["Masses are in electron masses, at the polar phonons' energy from each band edge, and α is the Fröhlich coupling. The model leaves out short-range forces, which can trap a carrier whatever its α.", "Here k is in the reciprocal vectors of the cell that is given.", "The remaining notes are on the crystal's structure and ground state.", "The gap in r²SCAN is typically 20 to 30% too narrow, by our tests."], "caution": "Some of these results are doubtful; see the notes after them.", "structure": {"origin_choice": 2, "cell": {"a": 5.581, "b": 5.983, "c": 5.55}, "sites": [["K", "2a", 0.25, 0.25, 0.0779], ["Na", "4e", 0.25, 0.5208, 0.6255], ["B", "2b", 0.25, 0.75, 0.2041], ["O", "2b", 0.25, 0.75, 0.9558], ["O", "4f", 0.5371, 0.25, 0.6648]], "relaxed_in": "r²SCAN", "starting_structure": "a measured one from the Crystallography Open Database"}, "values": {"electron_frohlich_coupling": 3.32, "electron_polaron_binding_meV": 166, "electron_polaron_mass_m_e": 1.1, "hole_frohlich_coupling": 7.85, "hole_polaron_binding_meV": null, "hole_polaron_mass_m_e": null, "mean_longitudinal_polar_phonon_meV": 47}, "ground_state": {"method": "r²SCAN", "program": "dft", "energy_above_hull_meV_per_atom": 0, "magnetic_order": "none"}, "notes_on_the_results": {"notes": ["ε∞ is 2.39 and ε₀ is 6.36, and 1/ε∞ − 1/ε₀, as a mean over directions, is 0.261. The longitudinal polar modes that screen most lie between 20 and 158 meV. One mean stands for them only roughly.", "Electrons, at Γ: the conductivity mass is 0.51, and α uses ⟨√m⟩² = 0.51. Summed over the polar modes, α is 3.32, and with a mean phonon of 48 meV the length √(ħ/2mω) is 12.5 Å. The polaron is bound by 166 meV, and its mass is 1.1.", "Holes, at the zone-boundary point k = (0, 0, 0.5): the conductivity mass is 2.4, and α uses ⟨√m⟩² = 2.7. Summed over the polar modes, α is 7.85, and with a mean phonon of 46 meV the length √(ħ/2mω) is 5.5 Å. The polaron is bound by 436 meV, and its mass is 130. With the band's anisotropy, the coupling is taken to add to the polaron's mass as α = 8.81 would in a round band. By direction and band, the masses run from about 1.7 to 8.6 or more, so one mass stands for them only roughly. The polaron's binding and mass count as no value, since so strongly coupled a carrier may well trap itself and hop, which a large polaron's model doesn't describe."]}, "run_times": {"this_property": ["r²SCAN DFPT Γ-point phonons, permittivity and Born charges with their ground state (14 atoms, 54 k-points, further k-points of its own for the field's response): 24 s on 16 vCPUs (AMD EPYC).", "r²SCAN single point with band energies, 2 runs (14 atoms, 54 k-points, bands at 56 k-points): 6 to 14 s each on 4 vCPUs (AMD EPYC).", "Together these used 7.7 vCPU-minutes."]}}